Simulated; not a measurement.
{"formula": "Ca3Ga4O9", "space_group": "Cmm2", "property": "vacancy", "of": {"defect": "O vacancy", "site": ["O", "4d", 0.1021, 0, 0.343], "charge": 0}, "method": {"name": "r²SCAN supercell, relaxed in a fixed cell", "program": "dft", "known_error": "In 25 pure metals the vacancy's energy was 0.3 eV from the measured one on average and up to 1.1 eV off, and O's in twelve oxides 0.8 eV and up to 1.9; no alloy or metallic compound was checked, and of magnetic compounds only two oxides, whose O vacancies were 0.3 and 0.9 eV too high."}, "notes": ["It is in a supercell of 96 atoms that repeats every 10.6 Å.", "In the compound the chemical potential of O is at most its element's, and wherever it is lower, the vacancy costs less by as much.", "Only the neutral defect was calculated, though in a crystal with a gap a charged one may cost less.", "An element's sites are numbered in the order in which the structure lists them.", "The remaining notes are on the crystal's structure and ground state.", "The gap in r²SCAN is typically 20 to 30% too narrow, by our tests."], "structure": {"cell": {"a": 14.346, "b": 16.776, "c": 5.309}, "sites": [["Ca", "2a", 0, 0, 0], ["Ca", "4d", 0.2401, 0, 0.0519], ["Ca", "4e", 0, 0.4022, 0.0957], ["Ca", "8f", 0.1295, 0.2097, 0.0381], ["Ga", "4d", 0.3878, 0, 0.6121], ["Ga", "4e", 0, 0.2624, 0.532], ["Ga", "8f", 0.1088, 0.0941, 0.5148], ["Ga", "8f", 0.2005, 0.3346, 0.5649], ["O", "2b", 0, 0.5, 0.7802], ["O", "4c", 0.25, 0.25, 0.761], ["O", "4d", 0.1021, 0, 0.343], ["O", "4d", 0.3914, 0, 0.2728], ["O", "4e", 0, 0.1543, 0.4038], ["O", "4e", 0, 0.2718, 0.869], ["O", "8f", 0.1006, 0.3048, 0.3645], ["O", "8f", 0.1133, 0.0899, 0.8505], ["O", "8f", 0.1697, 0.4149, 0.7782], ["O", "8f", 0.207, 0.1393, 0.3412]], "relaxed_in": "r²SCAN", "starting_structure": "a measured one from the Crystallography Open Database"}, "values": {"formation_energy_with_its_atom_put_in_its_element_eV": 4.1, "the_same_with_no_atom_moved_eV": 5.03, "element_as": "O₂ molecules", "change_of_net_moment_muB": 0.0}, "ground_state": {"method": "r²SCAN", "program": "dft", "energy_above_hull_meV_per_atom": 0, "magnetic_order": "none"}, "notes_on_the_results": {"notes": ["Of the sites that DFT relaxed, the cheapest is O3.", "Relaxing moves the nearest atoms: 2 Ga by 0.27 Å inwards. The only distance that shortens by 0.4 Å or more, to under 3.6 Å, is Ga–Ga, from 3.16 to 2.54 Å.", "The crystal's gap in r²SCAN is 3.37 eV, and the vacancy leaves 2.0 electrons in it, about 0.5 eV above the valence band.", "A learned potential (PET-OMat) gave DFT its first guesses, and found no other low minimum by pushing the atoms around this vacancy. From the undistorted crystal, DFT reached the same energy. Also relaxed: O9, 0.03 eV higher (its largest move is Ga's 0.27 Å, its shortest new contact is Ga–Ga at 2.54 Å and its highest filled level lies about 0.9 eV above the valence band); O8, 0.14 eV higher (its largest move is Ga's 0.25 Å and its highest filled level lies about 1.2 eV above the valence band); O4, 0.20 eV higher (its largest move is Ca's 0.33 Å and its highest filled level lies about 1.8 eV above the valence band); O10, 0.20 eV higher; O1, 0.21 eV higher; O7, 0.27 eV higher; O6, 0.44 eV higher; O5, 0.89 eV higher. A further site was relaxed only with that potential, which puts O2 higher, though it can misrank them."]}, "run_times": {"this_property": ["The learned potential PET-OMat, relaxations of a supercell with a vacancy (95 atoms, 10 defect positions): 5.4 min on 16 vCPUs (AMD EPYC).", "r²SCAN relaxation in a fixed cell, 13 runs (8 k-points): from 19 s (95 atoms, 5 steps) to 84 s (95 atoms, 6 steps) on 16 vCPUs, summing to 9.2 min.", "r²SCAN single point, 37 runs: from 12 s (95 atoms, 8 k-points) to 2.8 min (95 atoms, 8 k-points, spin-polarised) on 16 vCPUs, summing to 34 min.", "r²SCAN single point (48 atoms, 16 k-points): 59 s on 4 vCPUs (Intel Xeon).", "Together these used 13 vCPU-hours.", "Its runs, timed or not, include those on the perfect crystal, but not any shared ones behind its element's energy."]}}